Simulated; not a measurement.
{"formula": "SrNH", "space_group": "Pnma", "property": "point defect", "of": {"defect": "Na on Sr's site"}, "method": {"name": "DD-RSH-CAM supercell at one k-point, with the atoms held where r²SCAN left them after a search in PBEsol, and corrected for its size", "program": "VASP 6.6.1, with our DFT code for the band gap and the permittivities, and pydefect 0.10.1 for the correction", "known_error": "Four deep acceptors' levels were 0.4 to 1.2 eV deeper than measured."}, "notes": ["Charges from +1 to −1 were calculated, in a supercell of 72 atoms whose images lie 10.2 Å apart. There, at one mean-value k-point, away from Γ, VASP relaxed ten defect structures with PBEsol, and then, with r²SCAN, the best at each charge that the defect held. A relaxation stops, often at its first step in the second functional, once it is predicted to gain under 4 meV more in the first or 8 meV in the second, and that gain is counted. One that runs out of steps may have up to 50 meV left. The size correction (after Kumagai and Oba) uses a static permittivity of 18 to 45 by axis.", "VASP then ran DD-RSH-CAM on four of the defect's structures and on the perfect cell, with the atoms held. Those are the states that were stable in r²SCAN or might become so, and the hybrid hasn't tested any other charge. The valence-band top is the perfect cell's highest level, moved by r²SCAN's step from its k-point to the true top, and the gap of 4.1 eV is DD-RSH-CAM's by our DFT code. DD-RSH-CAM's share of exact exchange falls from 100% at short range to 23% at long range, which is the inverse of the crystal's electronic permittivity, and is half way between at 0.4 Å.", "This Na has no valence electron left to give once the defect's charge is −1, so at +1 the further holes are on the host's atoms. Only the nearest neighbours are listed, so longer bonds may be left out.", "The remaining notes are on the crystal's structure and ground state.", "The gap in r²SCAN is typically 20 to 30% too narrow, by our tests."], "caution": "Some of these results are doubtful; see the notes after them.", "structure": {"cell": {"a": 7.535, "b": 3.945, "c": 5.6}, "sites": [["Sr", "4c", 0.1472, 0.25, 0.1918], ["N", "4c", 0.1156, 0.25, 0.7371], ["H", "4c", 0.018, 0.25, 0.6084]], "relaxed_in": "r²SCAN", "starting_structure": "a calculated one from the Materials Project"}, "values": {"host_band_gap_eV": 4.11, "stable_charges": [1, -1], "transition_levels": [{"charges": "+1/-1", "above_valence_band_eV": 1.08, "below_conduction_band_eV": 3.03}]}, "ground_state": {"method": "r²SCAN", "program": "our DFT code", "energy_above_hull_meV_per_atom": 0, "magnetic_order": "none"}, "notes_on_the_results": {"notes": ["As the Fermi level rises through the gap, the defect's charge goes from +1 to −1. (+1/−1) lies 1.08 eV above the valence-band top and 3.03 eV below the conduction-band bottom. It takes more than one electron at once (negative U), and there the charge 0 lies 0.35 eV higher.", "Counting from the valence-band top, the study from r²SCAN's energies, in HSE06's gap of 3.2 eV, has (+1/−1) at 0.33 eV. That puts (+1/−1) 2.84 eV below HSE06's conduction-band bottom.", "At a charge of −1, it has 7 H at 2.44 to 3.32 Å, 3 N at 2.45 to 2.54 Å and 2 Sr at 3.39 Å, where Sr had 4 H at 2.53 to 3.41 Å and 6 N at 2.56 to 3.06 Å (of which 3 N are now 3.33 to 3.51 Å away), and lies 0.5 Å off the site. At a charge of +1, it has 4 H at 2.22 to 2.57 Å and 3 N at 2.29 to 2.49 Å, where Sr had 3 H at 2.53 to 2.59 Å and 6 N at 2.56 to 3.06 Å (of which 3 N are now 3.40 to 3.51 Å away), and lies 0.5 Å off the site, and one N atom has moved 3.3 Å off its site, and two N have formed a bond of 1.25 Å.", "At a charge of +1, DD-RSH-CAM leaves a force of 2.1 eV/Å, net of any in the perfect cell, on an atom, so that state might gain up to some tenths of an eV by relaxing.", "The remaining notes are on the crystal's structure and ground state.", "Learned potentials relaxed some other structures of this formula and put them higher, and DFT didn't calculate them, so one may still be lower."]}, "run_times": {"this_property": ["Our DFT code, r²SCAN DFPT permittivity and Born charges with their ground state (12 atoms, 96 k-points, further k-points of its own for the field's response): 41 s on 4 vCPUs (AMD EPYC).", "Our DFT code, RPA@r²SCAN dielectric matrix at one q-point with its ground state (12 atoms, 4 k-points, 694 empty bands, 150 eV screening cutoff): 10 s on 16 vCPUs (Intel Xeon).", "Our DFT code, DD-RSH-CAM single point (12 atoms, 64 k-points): 19 s on 16 vCPUs (AMD EPYC).", "Our DFT code, DD-RSH-CAM's screened stand-in single point with band energies (12 atoms, 64 k-points, bands at 1 k-point): 63 s on 16 vCPUs (Intel Xeon).", "Our DFT code, r²SCAN single point (12 atoms, 48 k-points): 6 s on 4 vCPUs (Intel Xeon).", "Our DFT code, HSE06 single point with band energies (12 atoms, 64 k-points, bands at 1 k-point): 32 s on 16 vCPUs (AMD EPYC).", "Our DFT code, r²SCAN single point with band energies (12 atoms, 108 k-points, bands at 4 k-points): 8 s on 4 vCPUs (Intel Xeon).", "Our DFT code, r²SCAN DFPT Γ-point phonons, permittivity and Born charges with their ground state (12 atoms, 96 k-points, further k-points of its own for the field's response): 24 s on 16 vCPUs (AMD EPYC).", "pydefect, finite-size charge corrections, 21 runs: 2 to 6 s each on 4 vCPUs, summing to 73 s.", "Its runs, timed or not, include those on the perfect crystal, and the semilocal search for the defect's structures."]}}